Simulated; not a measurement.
{"title": "HCl breaking the Si–O back bond of (*O)₂SiCl₂, with H₂O as the proton's relay, on α-cristobalite SiO₂(101) with 4.9 single silanols per nm² (after 1 HCl)", "sort": "cleavage of a back bond", "process": "chemical etching, by neutral molecules or atoms in a vacuum, with no ions, light or solvent", "equation": "(*O)₂SiCl₂ + HCl(g) + H₂O(g) → (*O)SiCl₃ + *OH + H₂O(g)", "notation": "A star marks an atom that is bound to the rest of the solid, a dot a dangling bond, and (g) one molecule or atom in the gas.", "surface": "α-cristobalite SiO₂(101) with 4.9 single silanols per nm². On the reacting Si atom, Cl took the place of OH. The surface had already been through (*O)₃SiCl + HCl(g) → (*O)₂SiCl₂ + *OH. Each earlier step gave the lowest such product that a search found, whatever its barrier.", "molecules": ["HCl, hydrogen chloride", "H₂O, water"], "series": [{"series": "A molecule breaks one of a surface atom's bonds (the etchant: HCl; the surface: α-cristobalite SiO₂(101) with 4.9 single silanols per nm²; the site: 1; the bond: to *O (a back bond); the atom's end groups: Cl₂; the atom's bonds to the solid: 2; the earlier steps: 1 × HCl)", "what_changes": "the proton's relay", "here": "H₂O"}, {"series": "A molecule breaks one of a surface atom's bonds (the etchant: HCl; the proton's relay: H₂O; the atom's end groups: Cl₂; the atom's bonds to the solid: 2; the earlier steps: 1 × HCl; the kind of bond: one to the solid)", "what_changes": "the surface and its site", "here": "α-cristobalite SiO₂(101) with 4.9 single silanols per nm²; site 1; (*O)₂SiCl₂; bond to *O (a back bond)"}, {"series": "A molecule breaks one of a surface atom's bonds (the etchant: HCl; the proton's relay: H₂O; the surface: α-cristobalite SiO₂(101) with 4.9 single silanols per nm²; the site: 1; the atom's end groups at first: Cl; the kind of bond: one to the solid; the earlier steps' gas: HCl)", "what_changes": "the number of earlier steps on that atom", "here": "1, (*O)₂SiCl₂, bond to *O (a back bond)"}, {"series": "A molecule breaks one of a surface atom's bonds (the etchant: HX; the proton's relay: H₂O; the surface: α-cristobalite SiO₂(101) with 4.9 single silanols per nm²; the site: 1; the bond: to *O (a back bond); the atom's end groups: X₂; the atom's bonds to the solid: 2; the earlier steps: 1 × HX)", "what_changes": "the halogen X", "here": "Cl"}], "method": {"slab": "The slab was cut from the bulk crystal, with two sheets of tetrahedra. Its lowest layers are held at the bulk's places, and their cut bonds are capped with H. Its top was annealed with the learned potential PET-MAD-S 1.6, and r²SCAN+rVV10 then chose among several forms. For this record DFT relaxed all but the 40 held atoms of the slab's 113 (Si₃₂H₁₆O₆₃Cl₂), in a periodic cell of 12.86 by 12.86 Å at 99° (1.63 nm²) that is 25 Å high. The cell's sides and the held atoms' places were set beforehand, with our DFT code, another plane-wave PAW code.", "dft": "Plane-wave PAW DFT in VASP 6.6.1, with a cutoff of 500 eV, the Γ point alone, Gaussian smearing of 0.01 eV and a dipole correction. Each gas is one molecule in a box, at the same cutoff. The PAW datasets are VASP's Cl_h, H_GW, O_GW_new and Si, whose projectors are applied in real space on slabs. Structures were converged on r²SCAN+rVV10's own forces, to 0.03 eV/Å unless a doubt says otherwise, by our optimiser, in which a learned potential only chooses the next point. Each energy is then a single point from a fresh start, with its total moment held at a whole number. Where a closed shell on a slab had orbitals that polarise easily, or a narrow gap, a start with opposed moments was tried too, and a triplet if that won, if the gap was narrow or, in r²SCAN+rVV10, if one atom had filled and empty levels close together. A molecule with a small gap was tried at other total moments. Other methods began from r²SCAN+rVV10's moments, and on a slab kept an open shell's total. The lowest state is given, and that search can miss a lower one. The values in HSE06-D3(BJ), rev-vdW-DF2 and RPBE are such single points on r²SCAN+rVV10's structures, and not those methods' own minima or saddles. RPBE has no dispersion term, so can put a state that dispersion binds, as it does a large adsorbed molecule, far too high. Short launches in RPBE start each run, seed its spins, and print the charges of r²SCAN+rVV10's orbitals, which they then hold still. Their energies and forces, of which VASP can warn, aren't used. HSE06's exact exchange is on VASP's coarser grid (PRECFOCK = Fast), which by an estimate puts about 1% of such cases off by 0.02 to 0.05 eV, or over 10% of a small value.", "search": "Paths were searched with the potential PET-MAD (PET-MAD-S 1.6, learned from r²SCAN without spin), with D3(BJ) added. From 2 choices of reacting atoms it relaxed 173 poses with the bonds half made, tried to climb from 23 of them to saddles, and drove the bonds from 16 other starts, and found 25 paths, repeats included. 7 of the lowest paths were then tried in DFT. The record gives one that runs downhill from the gas if there is one, and otherwise the lowest, preferring those without side reactions. A lower path, or another reaction altogether, may exist. Any barrier between the gas and the path's start wasn't searched for in DFT. Beside those counts, a second search from 29 new starts, with another learned potential, offered DFT two further paths. The lowest product was also sought by a second search, from new starts.", "clusters": "A value “on a cluster” is the slab's in HSE06-D3(BJ), plus the named method's less HSE06-D3(BJ)'s on H7Cl3O3Si2, which is cut from each structure around the reacting atoms, with H on its 4 cut bonds. A gas is its own cluster. Those runs are PySCF's, all-electron and scalar-relativistic (X2C), with density fitting and no counterpoise correction. The functionals are in x2c-TZVPPall with added diffuse functions, and the VV10 and rVV10 terms are evaluated on densities that were converged without them. CCSD(T) is on restricted Hartree–Fock orbitals in x2c-TZVPPall, with a frozen core, and without the empty natural orbitals that MP2 and HSE06 hardly fill. MP2 adds those orbitals and the step to x2c-QZVPPall with diffuse functions, without extrapolating. Whatever the cluster leaves out, such as most of a molecule's binding by dispersion, stays the hybrid's. As a test of the cut, the change from r²SCAN+rVV10 to HSE06-D3(BJ) in the reaction energy differs by 0.01 eV between cluster and slab, or 2% of that value. In six steps of deposition, ωB97M-V's values on a cluster lay a mean 0.07 eV (6%) from its values on the whole slab in our DFT code, mostly binding more, and 0.19 eV (25%) for one adsorption.", "zero_point_terms": "They are harmonic, from the vibrations of 11 atoms at and around the reacting bonds, with all the others held. DFT's are from central differences of 0.03 Å, which soften the turning of an X–H, so that a free H₂'s or HF's reads up to about 200i cm⁻¹. "}, "known_errors": ["Where 17 saddles from the same search were set against experiments, mostly for small molecules on silicon and metals, r²SCAN+rVV10's energy from the gas was off by 0.38 eV on average (70% of their mean size), and too low in 16. Against seven measured activation energies of eliminations from silanes, halodisilanes and germanes in the gas, r²SCAN+rVV10 with zero-point terms was off by 0.18 eV on average (8%), and missed our mark on the changes between like reactions (0.28 eV off, or about 100% of their mean size). On those molecules ωB97M-V (7%) and CCSD(T) (5%) met our marks. The highest step of one atom's removal didn't predict the measured activation energies of eight whole etches of Si and SiO₂, and missed our mark. Three of those, all by halogens or their atoms, had a stage for which no path to a stable product was found, and the other five were off by 0.8 eV on average (about 80%). These checks, and any counts of repeated searches, are from calculations in our DFT code, another code. The quickest 26 of 28 steps that were searched afresh in both codes had the same sort of outcome, though in one a search found only a part of the path. Their r²SCAN+rVV10 barriers and other energies differed by a mean 0.018 eV (under 2%), and by at most 0.05 eV but for two reaction energies (0.13 and 0.28 eV), whose searches probably found different products. The other 2 weren't compared.", "In a random 44 steps with a whole barrier, a harder search from another seed moved that by a mean 0.04 eV (3%), and lowered no highest saddle by over 0.05 eV, but in two it found only a barrier 0.3 or 0.5 eV (5 or 48%) higher. Of eight with a partial or stray path, it lowered one by 1.05 eV (75% of those barriers' mean). Of 11 with no barrier, it gave a saddle in one. ", "Energies are electronic ones, extrapolated to no smearing, with no zero-point, thermal or entropy terms and no spin–orbit coupling. They hold for this slab and coverage, and the slab's size wasn't varied for this case.", "A surface that earlier steps prepared may not be in its lowest form. "], "doubts": ["Some of these results are doubtful; see the notes after them."], "reacting_bonds": {"mechanism_searched": "The reacting Si atom gains Cl, and the O atom from which it parts gains H. The proton goes by way of H₂O, which takes it and gives up one of its own.", "site_and_mechanism": "by a relay", "bonds_to_form": ["Si81–Cl114", "O116–H115", "O85–H117"], "bonds_to_break": ["Cl114–H115", "O116–H117", "Si81–O85"]}, "outcome": "No saddle was found, and the barrier is unknown. The path that ran downhill began 0.14 eV above the reactants apart, and the way there wasn't calculated.", "values": [{"quantity": "barrier", "definition": "No saddle was found, in r²SCAN+rVV10. The other methods didn't test that.", "eV": null}, {"quantity": "reaction energy", "definition": "The energy of the products apart less that of the reactants apart. It's negative where the step releases energy. The surface after was relaxed from this path's end, and may not be in its lowest form.", "eV": {"r²SCAN+rVV10": 0.6, "CCSD(T) on a cluster": 0.72, "HSE06-D3(BJ)": 0.59, "rev-vdW-DF2": 0.57, "RPBE": 0.99, "ωB97M-V on a cluster": 0.62}, "agreement": "The slab's 3 methods with dispersion agree on the sign, and span 0.03 eV, or 5% of r²SCAN+rVV10's value. RPBE, without dispersion, has the same sign as r²SCAN+rVV10.", "zero_point_term_to_add_eV": {"r²SCAN+rVV10": 0.13}}, {"quantity": "reaction energy to the lowest product found", "definition": "The same equation's energy, to the lowest product of a separate search over sites and conformers, which a learned potential proposed and DFT relaxed. No path to that product was calculated. This case's series take this value. Its route or site: by a relay. In it O78 is bonded to H117 and Si54; Si81 is bonded to O85, Cl111, Cl112 and Cl114; Cl114 is bonded to Si81; H117 is bonded to O78.", "eV": {"r²SCAN+rVV10": -0.01, "HSE06-D3(BJ)": -0.02, "rev-vdW-DF2": -0.03, "RPBE": 0.19}, "agreement": "The slab's 3 methods with dispersion agree on the sign, and span 0.02 eV."}, {"quantity": "reaction energy before anything leaves"}, {"quantity": "desorption energy of what leaves", "definition": "The energy of the products apart less that of the path's end. It includes the surface's relaxation afterwards, and no barrier to it was searched for. In r²SCAN+rVV10 its surface after the step lies 0.61 eV above the lowest product found, so a better way to the gas may need up to that much less.", "eV": {"r²SCAN+rVV10": 0.62, "CCSD(T) on a cluster": 0.56, "HSE06-D3(BJ)": 0.58, "rev-vdW-DF2": 0.57, "RPBE": 0.26, "ωB97M-V on a cluster": 0.58}, "agreement": "The slab's 3 methods with dispersion agree on the sign, and span 0.05 eV, or 8% of r²SCAN+rVV10's value. RPBE, without dispersion, has the same sign as r²SCAN+rVV10.", "zero_point_term_to_add_eV": {"r²SCAN+rVV10": -0.1}}], "notes": ["DFT's first path began at +0.14 eV from the reactants apart in r²SCAN+rVV10, had no saddle, and left the barrier unknown. It then tried the proposed paths that have saddles. That gave a path whose saddles and end reach +0.22 eV, and whose reaction energy, with any further reactions, is +0.64 eV. It was less sound or not clearly better, so this record gives the first. The first's reaction energy is +0.60 eV."], "states": {"about": "All of these are r²SCAN+rVV10's, unless a key names another method. An atom's number is its place in the cell, and a bonded neighbour is any atom within about 1.3 times the sum of the covalent radii, which at a saddle can be a mere contact. Energies count from the surface before the step, with any arriving gas far away. Stiff vibrations are the harmonic ones above 1300 cm⁻¹, of the atoms around the reacting bonds alone. A slab's gap and edges are those of the whole thin slab at its k-points, surface states and underside included, so they aren't the material's own. Where a molecule has no bound empty level, its LUMO is a state of its box. The dipole is the whole cell's, and is positive where its positive end is on top. Bader's charges are from VASP's smooth valence density, in basins that critic2 found, and in tests lay up to 0.23 e from those of our DFT code (about 6% of Si's, and 10% of H's). ", "in_order": [{"state": "the surface before the step", "is": "a minimum", "lengths_Å": {"Si81–O85": 1.6}, "bonded_neighbours_Å": {"Si81": "O78 1.60, O85 1.60, Cl112 2.04, Cl111 2.04", "O85": "Si81 1.60, Si61 1.62"}, "bader_charges_e": {"Si81": 3.11, "O85": -1.62}, "gap_eV": {"r²SCAN+rVV10": 6.6, "HSE06-D3(BJ)": 7.57}, "band_edges_from_the_vacuum_eV": {"r²SCAN+rVV10": {"highest_filled": -8.18, "lowest_empty": -1.59}, "HSE06-D3(BJ)": {"highest_filled": -8.99, "lowest_empty": -1.42}}, "dipole_e_Å": -0.18, "angles_deg": {"Si81–O85–Si61": 157}}, {"state": "the first arriving gas", "is": "a molecule of HCl", "lengths_Å": {"Cl114–H115": 1.28}, "stiff_vibrations_per_cm": [2979], "bonded_neighbours_Å": {"Cl114": "H115 1.28", "H115": "Cl114 1.28"}, "bader_charges_e": {"Cl114": -0.3, "H115": 0.3}, "homo_lumo_gap_eV": {"r²SCAN+rVV10": 7.79, "HSE06-D3(BJ)": 8.3}}, {"state": "the second arriving gas", "is": "a molecule of H₂O", "lengths_Å": {"O116–H117": 0.96}, "stiff_vibrations_per_cm": [1629, 3778, 3882], "bonded_neighbours_Å": {"O116": "H117 0.96, H118 0.96", "H117": "O116 0.96"}, "bader_charges_e": {"O116": -1.25, "H117": 0.62}, "homo_lumo_gap_eV": {"r²SCAN+rVV10": 7.19, "HSE06-D3(BJ)": 7.95}}, {"state": "the path's start", "is": "a minimum", "energy_eV": 0.14, "lengths_Å": {"Si81–Cl114": 2.14, "O116–H115": 1.0, "O85–H117": 2.51, "Cl114–H115": 2.1, "O116–H117": 0.99, "Si81–O85": 1.68}}, {"state": "the path's end", "is": "a minimum", "energy_eV": -0.02, "lengths_Å": {"Si81–Cl114": 2.02, "O116–H115": 0.96, "O85–H117": 0.99, "Cl114–H115": 3.96, "O116–H117": 1.71, "Si81–O85": 2.81}, "stiff_vibrations_per_cm": [1639, 3262, 3608, 3848], "bonded_neighbours_Å": {"Si81": "O78 1.60, Cl114 2.02, Cl112 2.02, Cl111 2.10", "O85": "H117 0.99, Si61 1.62", "Cl114": "Si81 2.02", "H115": "O116 0.96", "O116": "H115 0.96, H118 0.97", "H117": "O85 0.99"}, "bader_charges_e": {"Si81": 3.0, "O85": -1.51, "Cl114": -0.72, "H115": 0.65, "O116": -1.31, "H117": 0.71}, "gap_eV": {"r²SCAN+rVV10": 6.1, "HSE06-D3(BJ)": 7.08}, "dipole_e_Å": 0.38}, {"state": "the surface after the step", "is": "a minimum", "lengths_Å": {"Si81–Cl114": 2.01, "O85–H117": 0.96, "Si81–O85": 2.81}, "stiff_vibrations_per_cm": [3764], "bonded_neighbours_Å": {"Si81": "O78 1.61, Cl114 2.01, Cl112 2.03, Cl111 2.09", "O85": "H117 0.96, Si61 1.63", "Cl114": "Si81 2.01", "H117": "O85 0.96"}, "bader_charges_e": {"Si81": 3.0, "O85": -1.46, "Cl114": -0.71, "H117": 0.66}, "gap_eV": {"r²SCAN+rVV10": 6.35, "HSE06-D3(BJ)": 7.41}, "band_edges_from_the_vacuum_eV": {"r²SCAN+rVV10": {"highest_filled": -7.93, "lowest_empty": -1.59}, "HSE06-D3(BJ)": {"highest_filled": -8.82, "lowest_empty": -1.41}}, "dipole_e_Å": 0.02}, {"state": "the leaving gas", "is": "a molecule of H₂O", "lengths_Å": {"O116–H115": 0.96}, "stiff_vibrations_per_cm": [1630, 3778, 3882], "bonded_neighbours_Å": {"H115": "O116 0.96", "O116": "H118 0.96, H115 0.96"}, "bader_charges_e": {"H115": 0.64, "O116": -1.25}, "homo_lumo_gap_eV": {"r²SCAN+rVV10": 7.2, "HSE06-D3(BJ)": 7.95}}]}, "structures": {"about": "Positions in Å of the reacting groups and the atoms that hold them, with the vacuum along +z. The minima and saddles are r²SCAN+rVV10's. The slab is periodic in its plane, so two bonded atoms may be printed a cell apart.", "the path's start": "Si61 7.36 14.10 11.81; O78 3.94 13.39 12.43; Si81 4.94 13.26 13.71; O85 6.37 13.41 12.84; Cl111 3.11 12.96 15.10; Cl112 5.75 11.55 14.70; Cl114 5.41 14.97 14.91; H115 7.37 14.24 15.09; O116 8.09 13.55 15.19; H117 7.66 12.72 14.88; H118 8.97 13.79 14.67", "the path's end": "Si61 7.54 14.03 11.77; O78 3.69 13.23 12.63; Si81 4.20 13.12 14.14; O85 6.65 13.11 12.77; Cl111 2.58 13.01 15.48; Cl112 5.12 11.38 14.63; Cl114 5.15 14.77 14.80; H115 8.16 12.32 15.62; O116 8.40 12.47 14.70; H117 7.19 12.77 13.52; H118 9.17 13.07 14.70"}, "notes_on_the_results": {"doubts": ["Off the path, the search met a minimum at -1.07 eV in r²SCAN+rVV10, in which bonds have already changed (Cl114–H115 parted). So there may be an easier way, and no value counts from it.", "The path's start is a minimum at +0.14 eV in r²SCAN+rVV10, in which Cl114–H115 parted already. No saddle was located for that, and the path covers only the way on from there."]}, "run_times": ["search for the lowest product with the learned potential PET-MAD and D3(BJ), 3 runs (113 to 118 atoms): 420 to 752 s each on 16 vCPUs (AMD EPYC).", "relaxations with the learned potential PET-MAD and D3(BJ) (113 atoms): 624 s on 8 vCPUs (AMD EPYC).", "search for the step's paths with the learned potential PET-MAD and D3(BJ) (118 atoms): 4,832 s on 16 vCPUs (AMD EPYC).", "starts for a second search with the learned potential PET-MAD and D3(BJ) (118 atoms): 585 s on 8 vCPUs (AMD EPYC).", "searches for saddles and their ends with a learned potential, and not DFT (118 atoms): 149 s on one shared H100.", "single points on a second search's paths with the learned potential PET-MAD and D3(BJ) (118 atoms): 337 s on 4 vCPUs (AMD EPYC).", "first guesses at the step's saddles with the learned potential PET-MAD and D3(BJ) (115 atoms): 539 s on 16 vCPUs (AMD EPYC).", "relaxations with a learned potential, and not DFT (115 atoms): 84 s on one shared H100.", "checks of the proposed structures with the learned potential PET-MAD and D3(BJ) (115 atoms): 24 s on 8 vCPUs (AMD EPYC).", "single points of a molecule or a capped cluster in HSE06-D3(BJ), ωB97M-V, r²SCAN+rVV10, in a triple-zeta basis, in PySCF, 7 runs (2 to 15 atoms): 6 to 123 s each on 8 vCPUs (AMD EPYC, Intel Xeon).", "CCSD(T) of a molecule or a capped cluster in a triple-zeta basis, with MP2 in a quadruple-zeta one, in PySCF, 4 runs (2 to 10 atoms): 6 to 117 s each on 8 vCPUs (AMD EPYC, Intel Xeon).", "CCSD(T) of a molecule or a capped cluster in a triple-zeta basis, with MP2 in a quadruple-zeta one, in PySCF, 3 runs (12 to 15 atoms): 178 to 405 s each on 16 vCPUs (Intel Xeon)."]}